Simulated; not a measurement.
{"material": "amorphous W₇₀N₃₀", "nominal_atomic_percent": {"N": 30, "W": 70}, "how_its_cells_were_made": "The learned potential PET-MAD-S 1.6 cooled 6 melts of about 100 atoms (starting temperature 4200 to 4500 K) at 92 to 99 K/ps, with its pressure corrected to DFT's, to 45% of their starting temperature, and then to 300 K in a few ps. VASP, in r²SCAN at one k-point, without spin, then relaxed each glass's atoms and volume at 0 K. Springs keep nitrogen atoms from pairing while a cell is hot, so a real melt might lose that nitrogen as gas. So fast a quench leaves more disorder than a real glass has, and the composition may really crystallise or unmix.", "cell": "Number 3 of 6. One cell's values scatter about the glass's.", "atoms_in_the_cell": {"N": 30, "W": 70}, "structure": {"method": "A learned potential's quench, relaxed in r²SCAN by VASP.", "cubic_cell_side_angstrom": 11.06, "positions_angstrom": {"N": [[7.81, 8.17, 9.14], [6.88, 0.53, 9.49], [7.05, 5.8, 10.02], [10.3, 5.44, 3.47], [2.86, 9.5, 9.96], [4.56, 0.61, 1.43], [0.58, 7.37, 11.01], [8.3, 7.17, 6.59], [4.73, 4.2, 9.52], [11.02, 6.56, 5.86], [2.4, 7.91, 6.45], [0.14, 7.71, 2.7], [0.31, 8.61, 8.68], [1.56, 3.75, 10.97], [4.98, 9.13, 7.9], [4.33, 1.43, 9.45], [5.59, 2.7, 7.24], [2.38, 1.2, 0.3], [3.77, 6.2, 2.09], [2.82, 0.05, 7.26], [3.69, 6.76, 8.84], [8.41, 3.96, 5.0], [9.09, 4.3, 7.93], [4.98, 7.59, 10.99], [4.58, 3.83, 1.02], [10.08, 2.67, 9.93], [6.77, 2.03, 0.37], [5.89, 1.03, 3.5], [10.09, 1.58, 6.27], [1.47, 9.93, 4.98]], "W": [[0.32, 1.95, 4.65], [0.39, 9.0, 1.08], [8.59, 1.51, 10.6], [3.44, 2.98, 10.35], [4.52, 4.44, 6.31], [5.32, 1.89, 5.26], [0.94, 2.89, 9.11], [10.72, 3.52, 0.61], [6.99, 10.82, 4.74], [7.25, 3.79, 6.85], [3.23, 3.27, 4.32], [3.03, 8.65, 4.66], [2.55, 4.6, 1.52], [6.18, 2.42, 9.3], [10.18, 1.71, 2.27], [8.17, 10.15, 9.07], [4.33, 6.03, 4.02], [5.65, 5.64, 8.64], [8.45, 5.68, 0.38], [2.8, 7.61, 10.76], [1.64, 3.52, 6.42], [7.07, 9.43, 2.39], [1.38, 10.63, 3.09], [11.0, 8.61, 4.52], [1.12, 9.61, 6.94], [4.65, 8.23, 1.94], [2.99, 4.81, 8.41], [8.54, 1.91, 5.02], [8.31, 6.05, 8.34], [8.92, 4.01, 2.96], [4.46, 10.65, 3.22], [7.59, 1.23, 2.3], [2.05, 5.97, 5.6], [6.01, 10.94, 0.31], [9.05, 10.28, 0.74], [6.42, 4.13, 4.15], [4.39, 7.35, 6.86], [0.9, 4.3, 3.57], [6.92, 0.84, 7.29], [6.98, 8.9, 7.1], [10.09, 7.99, 7.15], [5.32, 5.79, 0.77], [6.59, 6.29, 5.92], [1.93, 1.91, 2.17], [2.46, 0.39, 9.46], [1.76, 7.32, 8.24], [9.72, 7.86, 10.15], [0.75, 1.06, 7.25], [3.01, 10.36, 0.87], [0.93, 5.57, 10.25], [6.91, 6.49, 2.83], [9.51, 10.56, 3.58], [4.7, 10.39, 6.38], [4.84, 9.17, 9.85], [2.14, 7.43, 2.62], [6.92, 3.78, 1.34], [3.6, 2.0, 7.53], [9.4, 10.6, 6.44], [9.34, 2.34, 8.06], [5.67, 8.42, 4.58], [9.34, 5.82, 5.12], [9.1, 7.88, 2.19], [8.3, 8.35, 4.76], [0.06, 5.23, 7.61], [10.87, 6.01, 1.58], [0.42, 0.53, 0.28], [7.12, 8.13, 0.07], [10.68, 10.4, 9.17], [2.63, 0.7, 5.16], [4.73, 2.43, 2.42]]}}, "density": {"method": "The volume that VASP's r²SCAN gave after the learned potential's quench.", "known_error": "Against 31 measured amorphous metals it was 3% high on average, and its root-mean-square error in a change was 9%.", "g_per_cm3": 16.3}, "resistivity": {"method": "Calculated by the Kubo–Greenwood formula, in r²SCAN without spin, by our plane-wave PAW DFT code, at 500 eV on a shifted 3×3×3 mesh. The formula's delta function is broadened to a half-width of 0.1 eV at 1/e of its height. The conductivity is averaged over the axes. The structure is VASP's relaxed one, with no thermal motion, so the temperature enters only by the Fermi function. Spin–orbit coupling, localisation beyond the cell, and a real sample's impurities, voids and surfaces are left out.", "known_error": "It narrowly missed our bar on 93 measured amorphous metals with under 40% of Mn, Fe and Co. It was about 10% low on average, and the root-mean-square error of the logarithm was 26% (32% among films), against 53% for one constant. By a split made afterwards, the 71 that are based on transition metals give 21% against 28%, with 83% of clearly different pairs in the right order, where our bar is 85%. All ten that measure over 300 µΩ cm came out at 0.4 to 0.7 of that. Only one of the 93 held nitrogen, and none was a boride or phosphide of an early transition metal.", "at_300_k_microohm_cm": 184.0, "at_other_broadenings_microohm_cm": {"0.05 eV": 186.0, "0.2 eV": 181.0, "0.4 eV": 174.0}, "notes_on_the_results": {"cautions": ["Among the checked alloys that were calculated at 100 to 200 µΩ cm, one constant did as well as this method (22%), so a small difference from another such alloy may not be real."]}}, "density_of_states": {"method": "Our sums over the same levels, in r²SCAN without spin, by our plane-wave PAW DFT code, each broadened by exp(−x²/s²) with s = 0.15 eV, and counting both spins.", "known_error": "It wasn't checked against measurements. A measured Sommerfeld coefficient is larger than the bare one, by the electrons' coupling to vibrations and spins.", "at_the_fermi_level_per_ev_and_atom": 0.47}, "run_times": ["r²SCAN ground state and Kubo–Greenwood sums in our DFT code (100 atoms): 165 s on 16 vCPUs (AMD EPYC)."]}